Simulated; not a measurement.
{"formula": "CsKNbF6", "space_group": "P-31c", "property": "band gap", "method": {"name": "HSE06, without phonons or spin–orbit coupling", "program": "dft", "known_error": "In our one test on a magnet of a 4d or 5d metal HSE06's gap was about 2 eV wider than the measured one, and in 44 magnetic insulators of 3d metals it missed by 0.7 eV on average."}, "notes": ["An atomic sphere holds only a third to three quarters of a 4d or 5d ion's spin.", "Coordinates of k are in the reciprocal axes of the conventional cell.", "The remaining notes are on the crystal's structure and ground state.", "r²SCAN can choose the wrong magnetic order, or give one to a crystal that really has none."], "caution": "The crystal's structure or ground state is in some doubt; see the notes after the results.", "values": {"band_gap_eV": 2.44, "gap_type": "direct", "valence_top_at": "M", "conduction_bottom_at": "M", "least_direct_gap_eV": 2.44, "sizes_of_the_largest_moments_within_atomic_spheres_μB": {"Nb": 0.5}}, "structure": {"cell": {"a": 6.545, "c": 10.903}, "sites": [["Cs", "2b", 0, 0, 0], ["K", "2c", "1/3", "2/3", 0.25], ["Nb", "2d", "2/3", "1/3", 0.25], ["F", "12i", 0.0709, 0.4114, 0.6547]], "relaxed_in": "r²SCAN", "starting_structure": "a calculated one from the Alexandria database"}, "ground_state": {"method": "r²SCAN", "program": "dft", "energy_above_hull_meV_per_atom": 43, "band_gap_eV": 0.91, "magnetic_order": "ferromagnetic", "kind_of_order_is_decided_in_this_method": false}, "notes_on_the_results": {"notes": ["Both edges belong to the majority spin.", "The valence bands are as high at a point near k = (0.33, 0.29, 0), to within 0.01 eV.", "The remaining notes are on the crystal's structure and ground state.", "The magnetic order is undecided, since the lowest states are too close to rank with confidence."]}, "run_times": {"this_property": ["HSE06 single point with band energies (18 atoms, 32 k-points, bands at 1 k-point, spin-polarised): 57 s on 16 vCPUs (Intel Xeon)."]}}